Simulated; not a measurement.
{"formula": "Mn15Si26", "space_group": "I-42d", "property": "a calculation that gave no result", "of": "relaxed structure and ground state", "method": {"name": "r²SCAN", "program": "ABINIT 10.8.3", "in_general": "The crystal is relaxed with density functional theory in ABINIT, a plane-wave PAW code, using r²SCAN, a meta-GGA functional, with spin. DFT starts from a learned potential's guess (PET-MAD or PET-OMat) where that lies near the starting structure, and from the starting structure too where the guess goes far. A few collinear magnetic orders are tried wherever a moment survives, and the relaxation keeps the starting symmetry unless such an order lowers it. All this is at 0 K, for perfectly ordered crystals, without zero-point energy, spin–orbit coupling, a Hubbard U or long-range dispersion forces. ABINIT's PAW files are the JTH set, which was made with PBE."}, "notes": ["Its times may leave out other runs that it had begun."], "structure": {"relaxed_in": null, "starting_structure": "a measured one from the Crystallography Open Database", "before_relaxation": {"space_group": "I-42d", "cell": {"a": 5.531, "c": 65.311}, "sites": [["Mn", "4a", 0, 0, 0], ["Mn", "8c", 0, 0, 0.0653], ["Mn", "8c", 0, 0, 0.133], ["Mn", "8c", 0, 0, 0.1996], ["Mn", "8c", 0, 0, 0.2669], ["Mn", "8c", 0, 0, 0.3326], ["Mn", "8c", 0, 0, 0.4013], ["Mn", "8c", 0, 0, 0.4644], ["Si", "8d", 0.3479, 0.25, 0.125], ["Si", "16e", 0.1485, 0.6811, 0.2189], ["Si", "16e", 0.1523, 0.2256, 0.8937], ["Si", "16e", 0.1555, 0.7161, 0.4881], ["Si", "16e", 0.1566, 0.1657, 0.432], ["Si", "16e", 0.1591, 0.1878, 0.1652], ["Si", "16e", 0.1642, 0.6833, 0.952]]}}, "notes_on_the_results": {"notes": ["It was stopped before it finished."]}, "run_times": {"this_calculation": ["The learned potential PET-OMat, first guess at the structure, which DFT may not use (82 atoms): 13 s on 4 vCPUs (AMD EPYC).", "ABINIT, r²SCAN single point, unfinished (82 atoms, 25 k-points, spin-polarised, light settings): 8.0 h on 32 vCPUs (AMD EPYC).", "Together these used 256 vCPU-hours."]}}